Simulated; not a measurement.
{"formula": "BaAl(BO3)F2", "space_group": "P-62c", "property": "vacancy", "of": {"defect": "F vacancy", "charge": 0}, "method": {"name": "r²SCAN supercell, relaxed in a fixed cell", "program": "dft", "known_error": "In 25 pure metals the vacancy's energy was 0.3 eV from the measured one on average and up to 1.1 eV off, and five vacancies other than O's in compounds with a gap were 0.2 to 1.1 eV too low; no alloy or metallic compound was checked, and of magnetic compounds only two oxides, whose O vacancies were 0.3 and 0.9 eV too high."}, "notes": ["It is in a supercell of 112 atoms that repeats every 10.6 Å.", "In the compound the chemical potential of F is at most its element's, and wherever it is lower, the vacancy costs less by as much.", "Only the neutral defect was calculated, though in a crystal with a gap a charged one may cost less.", "The remaining notes are on the crystal's structure and ground state.", "The gap in r²SCAN is typically 20 to 30% too narrow, by our tests."], "values": {"formation_energy_with_its_atom_put_in_its_element_eV": 6.85, "the_same_with_no_atom_moved_eV": 6.85, "element_as": "F₂ molecules", "change_of_net_moment_muB": 1.0}, "structure": {"cell": {"a": 4.887, "c": 9.373}, "sites": [["Ba", "2a", 0, 0, 0], ["Al", "2c", "1/3", "2/3", 0.25], ["B", "2d", "2/3", "1/3", 0.25], ["O", "6h", 0.3829, 0.0555, 0.25], ["F", "4f", "1/3", "2/3", 0.0538]], "relaxed_in": "r²SCAN", "starting_structure": "a measured one from the Crystallography Open Database"}, "ground_state": {"method": "r²SCAN", "program": "dft", "energy_above_hull_meV_per_atom": 0, "magnetic_order": "none"}, "notes_on_the_results": {"notes": ["Relaxing moves the nearest atom, Al, by under 0.01 Å.", "The crystal's gap in r²SCAN is 7.20 eV, and the vacancy leaves 1.0 electrons in it, about 4.5 eV above the valence band, and 1.0 empty states in it, about 6.2 eV above the valence band.", "A learned potential (PET-OMat) gave DFT its first guess, and found no other low minimum by pushing the atoms around this vacancy.", "The remaining notes are on the crystal's structure and ground state.", "The crystal's relaxation began in space group P-6 with 16 atoms in the primitive cell, and ended within 0.03 Å of the higher symmetry of space group P-62c."]}, "run_times": {"this_property": ["The learned potential PET-OMat, relaxations of a supercell with a vacancy (111 atoms, 1 defect position): 2.2 min on 16 vCPUs (AMD EPYC).", "r²SCAN relaxation in a fixed cell, 3 runs (8 k-points): from 48 s (112 atoms, 4 steps) to 82 s (111 atoms, spin-polarised, 5 steps) on 16 vCPUs (AMD EPYC), summing to 3.0 min.", "r²SCAN single point, 4 runs (111 atoms, spin-polarised): from 57 s (8 k-points) to 1.7 min (12 k-points) on 16 vCPUs (AMD EPYC), summing to 4.8 min.", "r²SCAN single point, 2 runs (16 atoms): 16 s (56 k-points) and 21 s (84 k-points) on 4 vCPUs (AMD EPYC).", "Together these used 2.7 vCPU-hours.", "Its runs, timed or not, include those on the perfect crystal, but not any shared ones behind its element's energy."]}}